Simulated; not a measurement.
{"formula": "Ba3TiS5", "space_group": "I4/mcm", "property": "band gap under pressure", "method": {"name": "r²SCAN+rVV10, from cells of slightly less and more volume with the shape and atoms relaxed, at 0 K", "program": "dft", "known_error": "In our tests of r²SCAN on nine mostly stiff crystals without moments, the gap's dE/d ln V was on average 1.0 eV from the measured one and its dE/dP 7 meV per GPa, though a soft crystal's error per GPa can be many times that."}, "notes": ["The remaining notes are on the crystal's structure and ground state.", "The gap in r²SCAN+rVV10 is typically 20 to 30% too narrow, by our tests."], "structure": {"cell": {"a": 8.421, "c": 13.869}, "sites": [["Ba", "4a", 0, 0, 0.25], ["Ba", "8h", 0.1612, 0.6612, 0], ["Ti", "4b", 0, 0.5, 0.25], ["S", "4c", 0, 0, 0], ["S", "16l", 0.1492, 0.6492, 0.3478]], "relaxed_in": "r²SCAN+rVV10", "starting_structure": "a measured one from the Crystallography Open Database"}, "values": {"gap_slope_with_pressure_meV_per_GPa": -32.5, "gap_slope_with_log_volume_eV": 1.43, "least_direct_gap_slope_with_log_volume_eV": 1.43, "hydrostatic_bulk_modulus_GPa": 44.1}, "ground_state": {"method": "r²SCAN+rVV10", "program": "dft", "energy_above_hull_meV_per_atom": 0, "band_gap_eV": 1.65, "magnetic_order": "none"}, "notes_on_the_results": {"notes": ["With 2% less and more volume (steps of 0.02 in ln V), and the shape and atoms relaxed, the pressure changes by +0.92 and −0.84 GPa, which is a bulk modulus of 44.1 GPa. Each 1% of volume changes a by 0.40% and c by 0.19%.", "The r²SCAN+rVV10 gap changes by −28 meV when squeezed and by +29 meV when stretched, so dE/d ln V is 1.43 eV and dE/dP is −32.5 meV per GPa.", "The gap stays direct, so the least direct gap has nearly the same slope."]}, "run_times": {"this_property": ["r²SCAN+rVV10 relaxation in a fixed cell, 5 runs (18 atoms, 75 k-points): from 9 s (1 step) to 17 s (4 steps) on 16 vCPUs (AMD EPYC), summing to 61 s.", "r²SCAN+rVV10 single point with band energies, 3 runs (18 atoms, 3×3×3 k-mesh, bands at 33 k-points): 9 to 10 s each on 16 vCPUs (AMD EPYC), summing to 29 s.", "Together these used 24 vCPU-minutes."]}}